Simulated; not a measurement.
{"formula": "NiTiO3", "space_group": "P1", "property": "band gap and magnetic moments under pressure", "method": {"name": "r²SCAN+U (U = 2.4 eV on Ni and 1.4 eV on Ti), from cells of slightly less and more volume with the shape and atoms relaxed, at 0 K", "program": "dft", "known_error": "In our tests of r²SCAN on nine mostly stiff crystals without moments, the gap's dE/d ln V was on average 1.0 eV from the measured one and its dE/dP 7 meV per GPa, though a soft crystal's error per GPa can be many times that, and those tests say nothing of a magnet's slopes."}, "notes": ["The remaining notes are on the crystal's structure and ground state.", "In our tests on oxides of divalent Mn or Ni, the gap in r²SCAN with a U was mostly too narrow, by up to 1.8 eV.", "r²SCAN+U can choose the wrong magnetic order, or give one to a crystal that really has none."], "caution": "The crystal's structure or ground state is in some doubt; see the notes after the results.", "structure": {"cell": {"a": 5.029, "b": 5.443, "c": 12.514, "alpha": 93.11, "beta": 90.22, "gamma": 117.32}, "sites": [["Ni", "1a", 0, 0, 0], ["Ni", "1a", 0.0042, 0.0003, 0.5001], ["Ni", "1a", 0.3437, 0.674, 0.6665], ["Ni", "1a", 0.6013, 0.2026, 0.0984], ["Ni", "1a", 0.6712, 0.3358, 0.33], ["Ni", "1a", 0.9374, 0.8776, 0.765], ["Ti", "1a", 0.2712, 0.5496, 0.9297], ["Ti", "1a", 0.2888, 0.5493, 0.4393], ["Ti", "1a", 0.3326, 0.6531, 0.1654], ["Ti", "1a", 0.6344, 0.2155, 0.5973], ["Ti", "1a", 0.6564, 0.3224, 0.8331], ["Ti", "1a", 0.9469, 0.8902, 0.2668], ["O", "1a", 0.0111, 0.6952, 0.9], ["O", "1a", 0.0513, 0.3818, 0.0715], ["O", "1a", 0.125, 0.6103, 0.2994], ["O", "1a", 0.1589, 0.9284, 0.1404], ["O", "1a", 0.2265, 0.1659, 0.3579], ["O", "1a", 0.28, 0.8314, 0.5239], ["O", "1a", 0.3618, 0.3728, 0.5619], ["O", "1a", 0.3821, 0.0587, 0.7346], ["O", "1a", 0.4411, 0.271, 0.9592], ["O", "1a", 0.4935, 0.6026, 0.8071], ["O", "1a", 0.5501, 0.8196, 0.0302], ["O", "1a", 0.5973, 0.5128, 0.1959], ["O", "1a", 0.6843, 0.0292, 0.2325], ["O", "1a", 0.6874, 0.7033, 0.3975], ["O", "1a", 0.7742, 0.9524, 0.6333], ["O", "1a", 0.8425, 0.2877, 0.469], ["O", "1a", 0.8912, 0.4944, 0.6949], ["O", "1a", 0.9235, 0.1824, 0.8672]], "relaxed_in": "r²SCAN+U (U = 2.4 eV on Ni and 1.4 eV on Ti)", "starting_structure": "a calculated one from the Alexandria database"}, "values": {"gap_slope_with_pressure_meV_per_GPa": -12.6, "gap_slope_with_log_volume_eV": 2.52, "least_direct_gap_slope_with_log_volume_eV": 2.53, "log_moment_slope_with_log_volume": 0.08, "hydrostatic_bulk_modulus_GPa": 200}, "ground_state": {"method": "r²SCAN+U", "program": "dft", "energy_above_hull_meV_per_atom": 16, "band_gap_eV": 2.67, "magnetic_order": "ferrimagnetic", "kind_of_order_is_decided_in_this_method": false}, "notes_on_the_results": {"notes": ["With 2% less and more volume (steps of 0.02 in ln V), and the shape and atoms relaxed, in the same magnetic order, the pressure changes by +4.18 and −3.80 GPa, which is a bulk modulus of 200 GPa. Each 1% of volume changes a by 0.28%, b by 0.39% and c by 0.29%, and the angles too.", "The r²SCAN+U gap changes by −51 meV when squeezed and by +50 meV when stretched, so dE/d ln V is 2.52 eV and dE/dP is −12.6 meV per GPa.", "The least direct gap changes by −51 meV when squeezed and by +51 meV when stretched, so its dE/d ln V is 2.53 eV and its dE/dP is −12.7 meV per GPa.", "The integral of the spin density's size, which is 0.39 μB per atom, changes by −0.16% when squeezed and by +0.15% when stretched, so d ln m/d ln V is 0.08.", "The remaining notes are on the crystal's structure and ground state.", "The crystal lies 16 meV per atom above another structure of this formula, a measured one (COD 9007389) in space group R-3.", "The magnetic order is undecided, since the lowest states are too close to rank with confidence. Its opposed Ni moments are equal, as in an antiferromagnet, and it counts as ferrimagnetic only because no symmetry relates their sites."]}, "run_times": {"this_property": ["r²SCAN+U relaxation in a fixed cell, 9 runs (30 atoms, 168 k-points, spin-polarised): from 3.3 min (6 steps) to 16 min (7 steps) on 16 vCPUs, summing to 89 min.", "r²SCAN+U single point with band energies, 3 runs (30 atoms, 168 k-points, bands at 60 k-points, spin-polarised): 2.9 to 3.8 min each on 16 vCPUs (Intel Xeon), summing to 9.8 min.", "Together these used 26 vCPU-hours."]}}